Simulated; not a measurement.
{"formula": "LiAgIn2S4", "space_group": "I-4", "property": "effective masses", "method": {"name": "r²SCAN without spin–orbit coupling or phonons, as the bare bands' conductivity masses, averaged over each edge's carriers at 300 K", "program": "The DFT code and BoltzTraP2 26.3.1", "known_error": "In our tests against HSE06 with spin–orbit coupling, r²SCAN's mean masses were 8% off for the electrons of 12 semiconductors and 13% off for the holes of nine, which were mostly too light."}, "notes": ["A carrier's mass is the harmonic mean over directions.", "The distance to the next band is the least at one k-point, among the states within 0.1 eV of the edge.", "Spin–orbit coupling on its heavy atoms can change the masses markedly.", "The remaining notes are on the crystal's structure and ground state.", "r²SCAN puts Cu's and Ag's filled d levels too high, so such a compound's gap is typically 0.6 to 1.1 eV too narrow, and can close."], "values": {"electron_mass_mₑ": 0.24, "electron_density_of_states_mass_mₑ": 0.23, "effective_density_of_conduction_states_at_300_K_per_cm3": 2.8e+18, "conduction_bottom_at": "Γ", "distance_to_the_next_conduction_band_eV": 1.78, "hole_mass_mₑ": 1.4, "hole_masses_by_direction_mₑ": {"in the ab plane": 1.3, "along c": 1.5}, "hole_density_of_states_mass_mₑ": 3.9, "effective_density_of_valence_states_at_300_K_per_cm3": 1.9e+20, "valence_top_at": "Γ", "distance_to_the_next_valence_band_eV": 0.0}, "structure": {"cell": {"a": 5.807, "c": 11.26}, "sites": [["Li", "2a", 0, 0, 0], ["Ag", "2c", 0, 0.5, 0.25], ["In", "2b", 0, 0, 0.5], ["In", "2d", 0, 0.5, 0.75], ["S", "8g", 0.2416, 0.254, 0.8791]], "relaxed_in": "r²SCAN", "starting_structure": "a calculated one, made by putting other elements into a structure from the Materials Project or the Crystallography Open Database and relaxing it with the learned potential PET-OMat"}, "ground_state": {"method": "r²SCAN", "program": "dft", "energy_above_hull_meV_per_atom": 0, "magnetic_order": "none"}, "notes_on_the_results": {"notes": ["Three bands meet at the valence top, to within 5 meV."]}, "run_times": {"this_property": ["r²SCAN single point with band energies (8 atoms, 4×4×4 k-mesh, bands at 39 k-points): 20 s on 4 vCPUs (Intel Xeon).", "r²SCAN single point with band energies, 5 runs (8 atoms, 4×4×4 k-mesh): from 11 s (bands at 266 k-points) to 21 s (bands at 320 k-points) on 16 vCPUs, summing to 81 s.", "BoltzTraP2, band interpolation and Boltzmann transport (8 atoms, 4 bands, 793 irreducible k-points): 30 s on 4 vCPUs (AMD EPYC).", "Together these used 25 vCPU-minutes."]}}